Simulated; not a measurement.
{"formula": "C16H10BrNO2", "space_group": "P-1", "property": "band gap", "method": {"name": "HSE06, without phonons or spin–orbit coupling, but for the values that name the coupling", "program": "dft", "known_error": ""}, "notes": ["Coordinates of k are in the reciprocal axes of the conventional cell."], "values": {"band_gap_eV": 3.27, "gap_type": "indirect, but nearly direct", "valence_top_at": "zone-boundary point k = (0, 0, 0.5)", "conduction_bottom_at": "zone-boundary point k = (0.5, −0.5, 0.5)", "least_direct_gap_eV": 3.3, "least_direct_gap_at": "zone-boundary point k = (0, 0.5, −0.5)", "band_gap_with_spin_orbit_eV": 3.26}, "structure": {"cell": {"a": 7.25, "b": 7.943, "c": 12.156, "alpha": 108.86, "beta": 93.82, "gamma": 101.99}, "sites": [["C", "2i", 0.0177, 0.0773, 0.3175], ["C", "2i", 0.0421, 0.2635, 0.7674], ["C", "2i", 0.0798, 0.8869, 0.5916], ["C", "2i", 0.1373, 0.1104, 0.8874], ["C", "2i", 0.1434, 0.401, 0.8802], ["C", "2i", 0.1859, 0.5899, 0.9155], ["C", "2i", 0.1952, 0.2066, 0.3178], ["C", "2i", 0.1974, 0.3101, 0.9529], ["C", "2i", 0.2122, 0.3958, 0.363], ["C", "2i", 0.2883, 0.6874, 0.0274], ["C", "2i", 0.2948, 0.4053, 0.0648], ["C", "2i", 0.3404, 0.5966, 0.101], ["C", "2i", 0.3529, 0.1418, 0.2791], ["C", "2i", 0.3852, 0.5173, 0.3724], ["C", "2i", 0.4574, 0.5479, 0.6646], ["C", "2i", 0.4746, 0.7361, 0.7122], ["H", "2i", 0.0314, 0.7681, 0.5128], ["H", "2i", 0.0886, 0.4474, 0.3884], ["H", "2i", 0.1417, 0.6607, 0.8596], ["H", "2i", 0.322, 0.4528, 0.6568], ["H", "2i", 0.3267, 0.8359, 0.0563], ["H", "2i", 0.3354, 0.3345, 0.1216], ["H", "2i", 0.341, 0.9954, 0.2457], ["H", "2i", 0.3531, 0.7884, 0.742], ["H", "2i", 0.3949, 0.6633, 0.4086], ["H", "2i", 0.4186, 0.6756, 0.188], ["O", "2i", 0.028, 0.7137, 0.3183], ["O", "2i", 0.1662, 0.9838, 0.9149], ["N", "2i", 0.0408, 0.0915, 0.7774], ["Br", "2i", 0.3078, 0.0411, 0.5833]], "relaxed_in": "r²SCAN+rVV10", "starting_structure": "a measured one from the Crystallography Open Database"}, "ground_state": {"method": "r²SCAN+rVV10", "program": "dft", "energy_above_hull_meV_per_atom": 277, "band_gap_eV": 2.46, "magnetic_order": "none"}, "notes_on_the_results": {"notes": ["The gap with spin–orbit coupling is HSE06's, less the 0.01 eV that the coupling takes from the gap in r²SCAN on this structure.", "The remaining notes are on the crystal's structure and ground state.", "Its volume ends 8% smaller than in the measured structure from which it began. The calculation leaves out thermal and zero-point expansion.", "The crystal's relaxation began in space group P1 with 60 atoms in the primitive cell, and ended within 0.03 Å of the higher symmetry of space group P-1."]}, "run_times": {"this_property": ["HSE06 single point with band energies (60 atoms, 18 k-points, bands at 7 k-points): 94 s on 32 vCPUs (Intel Xeon).", "r²SCAN single point, 2 runs (60 atoms): 14 s (18 k-points) and 77 s (75 k-points) on 16 vCPUs (Intel Xeon).", "r²SCAN single point with band energies, 3 runs (60 atoms, 18 k-points): from 44 s (bands at 30 k-points) to 99 s (bands at 96 k-points) on 16 vCPUs, summing to 3.4 min.", "r²SCAN+SOC single point with band energies (60 atoms, 18 k-points, with a search for the band edges over many further k-points): 64 s on 16 vCPUs (Intel Xeon).", "Together these used 2.4 vCPU-hours.", "Of these, the runs added for a study of the band edges with spin–orbit coupling (methods run: r²SCAN, r²SCAN+SOC) used 96 vCPU-minutes.", "A calculation may also rest on runs that weren't added for it."]}}